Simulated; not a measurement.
{"step": "CNH* → NH* + C*", "face": "IrAl(110)", "about": "Part of a network of reactions for the thermal atomic layer deposition of IrAl on itself. The slab was cut from the crystal at rev-vdW-DF2's lattice (a = 3.006 Å), and is 6.5 Å thick, with its lowest 50% of atoms held and Al and Ir outermost. In rev-vdW-DF2 it had the lowest surface energy, by only 1 to 3%, of 8 endings of 5 low-index faces that aren't polar, each in its smallest cell, at chemical potentials midway between those of the film's equilibria with its two neighbouring solids. In rev-vdW-DF2's tests of this slab with Cl, CO and an adatom, a finer k-mesh than the energies' moved an energy of adsorption by up to 0.04 eV (2.2%), a wider cell (where the site was the same) by 0.02 eV (1.0%), and more held layers by 0.08 eV (4.1%), where the percentages are of those energies' mean size.", "method": "Plane-wave PAW DFT in our DFT code. rev-vdW-DF2 made the structures and vibrations, from starts that learned potentials proposed, and r²SCAN+rVV10, optB88-vdW and RPBE are single points on those structures. optB88-vdW is close kin to rev-vdW-DF2, so their agreement shows little, and RPBE has no dispersion, so it binds large fragments too weakly. A star marks what is adsorbed. Each fragment is alone in its cell on a clean face, where a film that grows is crowded and rough. Energies are electronic, with no zero-point energy unless they say so. The slab is Al32Ir32, with its lowest 32 atoms held, in a cell of 1.02 nm² by 22.5 Å, with a dipole correction. Its k-mesh is 2×2 shifted for structures and 3×3 for energies, which are extrapolated from a Gaussian smearing of 0.2 eV. Each energy had a search for lower electronic states. rev-vdW-DF2's also tested for a magnet, and the other methods have spin only where it found one. Wavenumbers are with the slab held still, so by the reduced mass the stretch of a bond to one of its atoms is too low, by up to about half where that atom is much the lighter. Reactants and products are each at their lowest found, and apart, from runs that aren't among those timed here. Atoms count as bonded within 1.22 times the sum of their covalent radii plus 0.1 Å, and hollows of different stacking aren't told apart.", "search": "The learned potential PET-MAD began 18 scans and 40 guesses with the bonds half made, and refined the lowest, which it also tried at 24 other places. Another learned potential climbed from 32 copies of the lowest tops. DFT tried 2 of the lowest paths, and a lower one may exist. Moves between sites and conformers are taken to be faster than the step. One calculator jumped between all these structures, which is the likely cause of any warning on its trajectory's energy.", "known_errors": ["Against 15 barriers of small molecules on Ru, Rh, Ir and NiAl, derived from measurements (three are those of functionals that match molecular beams, one of them RPBE), the mean absolute error was 0.41 eV (46% of the mean size) in rev-vdW-DF2, 0.50 (55%) in r²SCAN+rVV10, 0.35 (39%) in optB88-vdW and 0.16 (18%) in RPBE. On average rev-vdW-DF2 put the 7 from the gas 0.56 eV (77%) too low, the 5 splittings on the surface 0.29 eV (31%) too low and the 3 recombinations 0.28 eV (22%) too high. In rev-vdW-DF2, 29 differences between them of over 0.2 eV (0.87 on average) were 58% off, and 86% had the right sign. So rev-vdW-DF2 missed our pass mark (0.2 eV and 25%, with differences under 50% off and 85% right in sign). RPBE met it. Trends between faces are barely tested. No measured case had a halogen, a precursor or a large ligand, or was on Mo or a silicide.", "A random 162 steps were searched again on PET-MAD alone, about three times as hard and from another seed. In rev-vdW-DF2 its top was over 0.1 eV lower (about 14% of a typical barrier) in 24, and that much higher in 11. Only 10 of the lower ones were converged saddles that lead to the products, and those were at most 0.5 eV lower.", "As a test of the program alone, VASP made r²SCAN+rVV10 single points on the same structures for 1099 steps of smaller fragments without spin. Its barriers differed from our DFT code's by a mean 0.004 eV (0.6% of their mean size), and by at most 0.03."], "outcome": "The top is a saddle that was converged on DFT's forces, with a negative curvature along its mode. DFT relaxations from its two sides gave the structures before and after it. Those could stop at 0.05 eV/Å, so either may be a shelf and no true minimum.", "top_above_the_reactants_eV": {"rev-vdW-DF2": 1.98, "r²SCAN+rVV10": 2.05, "optB88-vdW": 2.02, "RPBE": 2.33, "range": "0.35 eV, 17% of their mean size (0.07 eV without RPBE)"}, "reaction_energy_eV": {"rev-vdW-DF2": 0.82, "r²SCAN+rVV10": 0.78, "optB88-vdW": 0.77, "RPBE": 1.37, "range": "0.60 eV, 64% of their mean size (0.05 eV without RPBE)", "signs": "agree"}, "rates": {"about": "By transition-state theory, at kT/h over the highest in free energy of the top and the two sides, with no tunnelling, diffusion or count of equivalent paths. Where two fragments meet, a constant is per site, and is to be multiplied by both coverages. The adsorbate's atoms vibrate harmonically on a rigid slab, with imaginary modes and those under 50 cm⁻¹ raised to that, which understates the entropy of what is loosely bound.", "°C": [200, 300, 400], "forward": {"rev-vdW-DF2_zero_point_change_to_the_top_eV": -0.03, "rev-vdW-DF2_prefactor_over_the_top_at_300_°C_per_s": "2.7e+11", "log10_rate_constant_per_s": {"rev-vdW-DF2": [-9.3, -5.7, -3.2], "r²SCAN+rVV10": [-10.0, -6.3, -3.7], "optB88-vdW": [-9.8, -6.1, -3.5], "RPBE": [-13.1, -8.8, -5.8], "range": [3.8, 3.1, 2.6], "range_without_RPBE": [0.7, 0.6, 0.5]}}, "backward": {"rev-vdW-DF2_zero_point_change_to_the_top_eV": -0.03, "rev-vdW-DF2_prefactor_over_the_top_at_300_°C_per_s": "8.2e+12", "log10_rate_constant_per_s": {"rev-vdW-DF2": [0.9, 3.0, 4.5], "r²SCAN+rVV10": [-0.3, 2.0, 3.7], "optB88-vdW": [-0.1, 2.2, 3.8], "RPBE": [2.9, 4.7, 6.0], "range": [3.2, 2.7, 2.3], "range_without_RPBE": [1.2, 1.0, 0.8]}}}, "in_rev-vdW-DF2": {"apart": {"CNH*": "C to 1 Ir", "C*": "C to 2 Al and 2 Ir", "NH*": "N to 2 Al and 1 Ir"}, "along_the_path": {"before": {"eV_against_the_top_on_the_structures_mesh": -2.02, "parting_C1–N2_Å": 1.2, "bonded": "C to 1 Ir"}, "top": {"eV_against_the_top_on_the_structures_mesh": 0.0, "parting_C1–N2_Å": 1.88, "bonded": "C to 1 Al and 2 Ir; N to 2 Al and 1 Ir"}, "after": {"eV_against_the_top_on_the_structures_mesh": -1.16, "parting_C1–N2_Å": 3.3, "bonded": "C to 1 Al and 2 Ir; N to 2 Al and 1 Ir"}}, "at_the_top": {"bonds_to_the_slab_Å": {"C1–Ir(s)": [1.91, 1.98], "C1–Al(s)": [2.48], "N2–Al(s)": [1.92, 2.15], "N2–Ir(s)": [2.21]}, "own_bonds_Å": {"N2–H3": 1.03}, "bader_charge_e": -1.42, "bader_charges_e": {"C1": -0.42, "N2": -1.4, "H3": 0.4}, "work_function_eV": {"clean": 5.22, "with_it": 4.86}, "d_band_centre_of_the_bonded_atoms_when_clean_eV": -1.69, "largest_move_of_a_slab_atom_Å": 0.25, "wavenumbers_cm-1": "493i 231 376 468 513 548 810 878 3390", "structure_Å": "C1 0.00 0.00 1.10; N2 0.43 -1.83 1.21; H3 0.25 -1.94 2.22; Al(s) 1.86 -1.28 0.06; Ir(s) 0.75 1.23 -0.15; Ir(s) -1.12 -1.04 -0.16; Al(s) -0.03 -3.57 0.03"}}, "run_times": ["a search for a fragment's poses with the learned potential PET-MAD (67 atoms): 145 s on 16 vCPUs (AMD EPYC).", "a search for a step's saddles with the learned potential PET-MAD (67 atoms): 208 s on 16 vCPUs (AMD EPYC).", "rev-vdW-DF2 search for a saddle and its ends in our DFT code, with the learned potential PET-MAD choosing the steps (67 atoms): 685 s on 16 vCPUs (AMD EPYC).", "rev-vdW-DF2 relaxation of a slab in our DFT code (64 atoms): 18 s on 16 vCPUs (AMD EPYC).", "rev-vdW-DF2 single point on a slab in our DFT code, with a search for lower electronic states, 3 runs (64 to 67 atoms): 18 to 173 s each on 16 vCPUs (AMD EPYC).", "r²SCAN+rVV10 single point on a slab in our DFT code, with a search for lower electronic states, 2 runs (64 to 67 atoms): 67 to 191 s each on 16 vCPUs (AMD EPYC, Intel Xeon).", "optB88-vdW single point on a slab in our DFT code, with a search for lower electronic states, 2 runs (64 to 67 atoms): 24 to 173 s each on 16 vCPUs (AMD EPYC, Intel Xeon).", "RPBE single point on a slab in our DFT code, with a search for lower electronic states, 2 runs (64 to 67 atoms): 18 to 152 s each on 16 vCPUs (AMD EPYC, Intel Xeon).", "searches for saddles and their ends with a learned potential, and not DFT (67 atoms): 4 s on one shared H100.", "rev-vdW-DF2 force constants of an adsorbate by finite differences in our DFT code (67 atoms): 462 s on 16 vCPUs (Intel Xeon)."]}